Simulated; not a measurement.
{"step": "NbBr* → Nb* + Br*", "face": "NbSi₂(10-12)", "about": "Part of a network of reactions for the thermal atomic layer deposition of NbSi2 on itself. The slab was cut from the crystal at rev-vdW-DF2's lattice (a = 4.810, c = 6.607 Å), and is 7.6 Å thick, with its lowest 52% of atoms held and Si outermost. In rev-vdW-DF2 it had the lowest surface energy, by only 1 to 3%, of 24 endings of 6 low-index faces that aren't polar, each in its smallest cell, at chemical potentials midway between those of the film's equilibria with its two neighbouring solids. In rev-vdW-DF2's tests of this slab with Cl, CO and an adatom, a finer k-mesh than the energies' moved an energy of adsorption by up to 0.006 eV (0.5%), a wider cell (where the site was the same) by 0.01 eV (1.0%), and more held layers by 0.03 eV (2.5%), where the percentages are of those energies' mean size.", "method": "Plane-wave PAW DFT in our DFT code. rev-vdW-DF2 made the structures and vibrations, from starts that learned potentials proposed, and r²SCAN+rVV10, optB88-vdW and RPBE are single points on those structures. optB88-vdW is close kin to rev-vdW-DF2, so their agreement shows little, and RPBE has no dispersion, so it binds large fragments too weakly. A star marks what is adsorbed. Each fragment is alone in its cell on a clean face, where a film that grows is crowded and rough. Energies are electronic, with no zero-point energy unless they say so. The slab is Nb27Si60, with its lowest 45 atoms held, in a cell of 1.53 nm² by 25 Å, with a dipole correction. Its k-mesh is 2×2 shifted for structures and 3×3 shifted for energies, which are extrapolated from a Gaussian smearing of 0.2 eV. Each energy had a search for lower electronic states. rev-vdW-DF2's also tested for a magnet, and the other methods have spin only where it found one. Wavenumbers are with the slab held still, so by the reduced mass the stretch of a bond to one of its atoms is too low, by up to about half where that atom is much the lighter. Reactants and products are each at their lowest found, and apart, from runs that aren't among those timed here. Atoms count as bonded within 1.22 times the sum of their covalent radii plus 0.1 Å, and hollows of different stacking aren't told apart.", "search": "The learned potential PET-MAD began 18 scans and 40 guesses with the bonds half made, and refined the lowest, which it also tried at 24 other places. Another learned potential climbed from 32 copies of the lowest tops. DFT tried 1 of the lowest paths, and a lower one may exist. Moves between sites and conformers are taken to be faster than the step. One calculator jumped between all these structures, which is the likely cause of any warning on its trajectory's energy.", "known_errors": ["Against 15 barriers of small molecules on Ru, Rh, Ir and NiAl, derived from measurements (three are those of functionals that match molecular beams, one of them RPBE), the mean absolute error was 0.41 eV (46% of the mean size) in rev-vdW-DF2, 0.50 (55%) in r²SCAN+rVV10, 0.35 (39%) in optB88-vdW and 0.16 (18%) in RPBE. On average rev-vdW-DF2 put the 7 from the gas 0.56 eV (77%) too low, the 5 splittings on the surface 0.29 eV (31%) too low and the 3 recombinations 0.28 eV (22%) too high. In rev-vdW-DF2, 29 differences between them of over 0.2 eV (0.87 on average) were 58% off, and 86% had the right sign. So rev-vdW-DF2 missed our pass mark (0.2 eV and 25%, with differences under 50% off and 85% right in sign). RPBE met it. Trends between faces are barely tested. No measured case had a halogen, a precursor or a large ligand, or was on Mo or a silicide.", "In all 26 whole reactions that were checked against tabulated enthalpies (of metal halides, carbonyls and RuO₄), all four methods put the way from the gaseous precursor to the film too far uphill, by a mean 1.6 to 1.9 eV a molecule (47% to 57% of the mean size). Their spread doesn't show this error, and how it's shared among the steps is unknown.", "A random 162 steps were searched again on PET-MAD alone, about three times as hard and from another seed. In rev-vdW-DF2 its top was over 0.1 eV lower (about 14% of a typical barrier) in 24, and that much higher in 11. Only 10 of the lower ones were converged saddles that lead to the products, and those were at most 0.5 eV lower.", "As a test of the program alone, VASP made r²SCAN+rVV10 single points on the same structures for 1099 steps of smaller fragments without spin. Its barriers differed from our DFT code's by a mean 0.004 eV (0.6% of their mean size), and by at most 0.03."], "outcome": "The top is a saddle that was converged on DFT's forces, with a negative curvature along its mode. DFT relaxations from its two sides gave the structures before and after it. Those could stop at 0.05 eV/Å, so either may be a shelf and no true minimum.", "top_above_the_reactants_eV": {"rev-vdW-DF2": 1.02, "r²SCAN+rVV10": 1.09, "optB88-vdW": 1.05, "RPBE": 1.2, "range": "0.18 eV, 17% of their mean size (0.07 eV without RPBE)"}, "reaction_energy_eV": {"rev-vdW-DF2": 0.74, "r²SCAN+rVV10": 0.55, "optB88-vdW": 0.78, "RPBE": 0.98, "range": "0.43 eV, 56% of their mean size (0.23 eV without RPBE)", "signs": "agree"}, "rates": {"about": "By transition-state theory, at kT/h over the highest in free energy of the top and the two sides, with no tunnelling, diffusion or count of equivalent paths. Where two fragments meet, a constant is per site, and is to be multiplied by both coverages. The adsorbate's atoms vibrate harmonically on a rigid slab, with imaginary modes and those under 50 cm⁻¹ raised to that, which understates the entropy of what is loosely bound.", "°C": [200, 300, 400], "forward": {"rev-vdW-DF2_zero_point_change_to_the_top_eV": -0.01, "rev-vdW-DF2_prefactor_over_the_top_at_300_°C_per_s": "2.0e+12", "log10_rate_constant_per_s": {"rev-vdW-DF2": [1.5, 3.4, 4.7], "r²SCAN+rVV10": [0.8, 2.8, 4.3], "optB88-vdW": [1.2, 3.2, 4.5], "RPBE": [-0.4, 1.8, 3.4], "range": [1.9, 1.6, 1.3], "range_without_RPBE": [0.7, 0.6, 0.4]}}, "backward": {"rev-vdW-DF2_zero_point_change_to_the_top_eV": -0.01, "rev-vdW-DF2_prefactor_over_the_top_at_300_°C_per_s": "4.3e+12", "log10_rate_constant_per_s": {"rev-vdW-DF2": [9.8, 10.3, 10.6], "r²SCAN+rVV10": [7.0, 8.0, 8.7], "optB88-vdW": [9.9, 10.4, 10.7], "RPBE": [10.4, 10.8, 11.1], "range": [3.4, 2.8, 2.4], "range_without_RPBE": [2.9, 2.4, 2.0]}}}, "in_rev-vdW-DF2": {"apart": {"NbBr*": "Nb to 2 Nb and 5 Si", "Nb*": "Nb to 3 Nb and 6 Si", "Br*": "Br to 1 Nb and 1 Si"}, "along_the_path": {"before": {"eV_against_the_top_on_the_structures_mesh": -0.54, "parting_Nb1–Br2_Å": 2.62, "bonded": "Nb to 2 Nb and 5 Si; Br to 1 Nb"}, "top": {"eV_against_the_top_on_the_structures_mesh": 0.0, "parting_Nb1–Br2_Å": 3.5, "bonded": "Nb to 2 Nb and 5 Si; Br to 1 Nb and 1 Si"}, "after": {"eV_against_the_top_on_the_structures_mesh": -0.12, "parting_Nb1–Br2_Å": 4.17, "bonded": "Nb to 2 Nb and 5 Si; Br to 1 Nb and 1 Si"}}, "at_the_top": {"bonds_to_the_slab_Å": {"Nb1–Si(s)": [2.5, 2.55, 2.67, 2.68, 2.69], "Nb1–Nb(s)": [2.98, 3.27], "Br2–Nb(s)": [2.73], "Br2–Si(s)": [2.73]}, "bader_charge_e": 0.16, "bader_charges_e": {"Nb1": 0.7, "Br2": -0.54}, "work_function_eV": {"clean": 4.98, "with_it": 4.67}, "d_band_centre_of_the_bonded_atoms_when_clean_eV": 0.64, "largest_move_of_a_slab_atom_Å": 0.34, "wavenumbers_cm-1": "78i 50 116 138 171 210", "structure_Å": "Nb1 0.00 0.00 0.85; Br2 -3.19 -0.99 1.90; Si(s) -0.07 0.19 -1.63; Nb(s) -2.43 -0.72 -0.71; Nb(s) 0.73 2.76 -0.74; Si(s) 1.76 -1.34 -0.65; Si(s) -0.53 -2.47 0.00; Si(s) 2.39 0.94 0.06; Si(s) -1.63 1.80 0.09; Si(s) -4.77 -2.00 -0.09"}}, "notes_on_the_results": {"doubts": ["Nb* moves an atom of the slab by 0.81 Å, so it doesn't simply lie on the face as that was cut."]}, "run_times": ["a search for a fragment's poses with the learned potential PET-MAD (89 atoms): 218 s on 16 vCPUs (Intel Xeon).", "a search for a step's saddles with the learned potential PET-MAD (89 atoms): 1,411 s on 16 vCPUs (Intel Xeon).", "rev-vdW-DF2 search for a saddle and its ends in our DFT code, with the learned potential PET-MAD choosing the steps (89 atoms): 245 s on 16 vCPUs (AMD EPYC).", "rev-vdW-DF2 relaxation of a slab in our DFT code (87 atoms): 33 s on 16 vCPUs (AMD EPYC).", "rev-vdW-DF2 single point on a slab in our DFT code, with a search for lower electronic states, 3 runs (87 to 89 atoms): 16 to 185 s each on 16 vCPUs (AMD EPYC).", "r²SCAN+rVV10 single point on a slab in our DFT code, with a search for lower electronic states, 2 runs (87 to 89 atoms): 89 to 352 s each on 16 vCPUs (AMD EPYC, Intel Xeon).", "optB88-vdW single point on a slab in our DFT code, with a search for lower electronic states, 2 runs (87 to 89 atoms): 48 to 181 s each on 16 vCPUs (AMD EPYC, Intel Xeon).", "RPBE single point on a slab in our DFT code, with a search for lower electronic states, 2 runs (87 to 89 atoms): 24 to 40 s each on 16 vCPUs (AMD EPYC).", "searches for saddles and their ends with a learned potential, and not DFT (89 atoms): 35 s on one shared H100.", "rev-vdW-DF2 force constants of an adsorbate by finite differences in our DFT code (89 atoms): 140 s on 16 vCPUs (AMD EPYC)."]}